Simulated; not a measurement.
{"formula": "Fe3(PO4)2", "space_group": "P2_1/c", "property": "effective masses", "method": {"name": "r²SCAN+U without spin–orbit coupling or phonons, as the bare bands' conductivity masses, averaged over each edge's carriers at 300 K", "program": "The DFT code and BoltzTraP2 26.3.1"}, "notes": ["A carrier's mass is the harmonic mean over directions.", "The distance to the next band is the least at one k-point, among the states within 0.1 eV of the edge.", "A density-of-states mass is that of one band with both spins which would hold as many carriers.", "The moments are held in their order, which a real crystal may have lost at 300 K. Another order, even of nearly the same energy, can halve or double a heavy mass.", "Values are capped at 50 mₑ. A heavier mass is only rough, and the interpolation's noise can make it far too light.", "These masses can depend strongly on the U, and with the same U two codes differed by a quarter in one of our tests. Real carriers in such a crystal may hop as small polarons, which are left out.", "The remaining notes are on the crystal's structure and ground state.", "In our tests on oxides, the gap in r²SCAN with a U missed measured ones by 0.5 eV on average, and was about as often too wide as too narrow.", "r²SCAN+U can choose the wrong magnetic order, or give one to a crystal that really has none."], "caution": "Some of these results are doubtful; see the notes after them.", "values": {"electron_mass_mₑ": 40, "electron_masses_by_direction_mₑ": {"at 2° from c": 22, "along b": 46, "at 2° from the normal to the bc plane": "over 50"}, "electron_density_of_states_mass_mₑ": 18, "effective_density_of_conduction_states_at_300_K_per_cm3": 1.8e+21, "conduction_bottom_at": "Γ", "distance_to_the_next_conduction_band_of_its_spin_eV": 0.0, "distance_to_the_conduction_bottom_of_the_other_spin_eV": 0.03, "hole_mass_mₑ": "over 50", "hole_masses_by_direction_mₑ": {"along c": 32, "along b": "over 50", "along a": "over 50"}, "hole_density_of_states_mass_mₑ": 23, "effective_density_of_valence_states_at_300_K_per_cm3": 2.8e+21, "valence_top_at": "Γ", "distance_to_the_next_valence_band_of_its_spin_eV": 0.0, "distance_to_the_valence_top_of_the_other_spin_eV": 0.03}, "structure": {"cell": {"a": 6.053, "b": 4.806, "c": 10.444, "beta": 90.87}, "sites": [["Fe", "2a", 0, 0, 0], ["Fe", "4e", 0.2645, 0.0168, 0.7174], ["P", "4e", 0.2382, 0.5655, 0.8992], ["O", "4e", 0.0287, 0.7105, 0.8374], ["O", "4e", 0.2204, 0.2473, 0.8968], ["O", "4e", 0.2478, 0.6817, 0.0362], ["O", "4e", 0.4282, 0.6723, 0.8166]], "relaxed_in": "r²SCAN+U (U = 2.5 eV on Fe)", "starting_structure": "a measured one from the Crystallography Open Database"}, "ground_state": {"method": "r²SCAN+U", "program": "dft", "energy_above_hull_meV_per_atom": 0, "magnetic_order": "ferrimagnetic", "kind_of_order_is_decided_in_this_method": false}, "notes_on_the_results": {"notes": ["Electrons, whose edge lies at Γ: 22.4 mₑ at 2° from c, 45.5 along b and 130 at 2° from the normal to the bc plane, with a harmonic mean of 40.2. Their density-of-states mass, that of one band with both spins which would hold as many carriers as all their valleys do, is 17.6 mₑ. At the edge's own wavevector, the next band of its spin lies 0.01 eV higher. Among the states within 0.1 eV of the edge, that vertical distance falls to zero. The other spin's edge lies about 0.03 eV higher.", "Holes, whose edge lies at Γ: 31.6 mₑ along c, 180 along b and 270 along a, with a harmonic mean of 73. Their density-of-states mass, that of one band with both spins which would hold as many carriers as all their valleys do, is 23.3 mₑ. At the edge's own wavevector, the next band of its spin lies 0.07 eV lower. Among the states within 0.1 eV of the edge, that vertical distance falls to zero. The other spin's edge lies about 0.03 eV lower.", "HSE06 puts a band edge in another valley, so the masses may differ from these.", "The remaining notes are on the crystal's structure and ground state.", "The magnetic order is undecided, since the lowest states are too close to rank with confidence."], "on_the_method": {"known_error": "We have no test on magnets or on bands as narrow as its electrons' and holes', whose masses depend strongly on the functional and the U, and whose real carriers often hop as small polarons."}}, "run_times": {"this_property": ["r²SCAN+U single point with band energies, 6 runs (26 atoms, 120 k-points, spin-polarised): from 80 s (bands at 2 k-points) to 4.1 min (bands at 320 k-points) on 16 vCPUs (AMD EPYC), summing to 15 min.", "BoltzTraP2, band interpolation and Boltzmann transport (26 atoms, 14 bands, 266 irreducible k-points): 12 s on 4 vCPUs (AMD EPYC).", "Together these used 4.0 vCPU-hours."]}}